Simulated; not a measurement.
{"formula": "KLiUSe3", "space_group": "P2_1/m", "property": "relaxed structure and formation energy", "method": {"name": "r²SCAN+rVV10", "program": "dft", "known_error": "On compounds of Pa to Cm in our tests, with or without rVV10, it missed over 50 measured formation enthalpies by 0.07 to 0.08 eV per atom and 147 volumes by 2.2% on average. Its competing phases and elements may have used any of our builds. Put on one zero, their energies agreed within 0.13 meV per atom in nine of ten, but about one magnetic run in fifty ended in another state."}, "notes": ["A learned potential took the relaxation's first steps, and DFT finished it. No distortion of lower symmetry was looked for, except any that an order of spins or orbitals brings, so the crystal may be unstable against one.", "The values with spin–orbit coupling rest on a further run, with no atom moved and the spins started along c. All the others leave it out. With Pa to Cm we haven't tested the coupling's effect on the formation energy against measurement, and it can differ much between functionals and between programs.", "The hull is built from a list of measured and predicted phases of these elements, in the same method. Most of those were relaxed by a learned potential and then loosely by DFT, which in a few left the potential's cell as it was.", "In our tests the cohesive energies of Th to Cm missed by up to 1 eV per atom.", "The states at the Fermi level are averaged over about 0.1 eV.", "A label such as Se1 counts that element's sites, in the structure's order.", "The formation energy is relative to bcc K, bcc Li, α-U and trigonal Se.", "A partly filled 5f shell has several states in r²SCAN, and a calculation can end in one that is up to 0.1 eV per atom above the lowest, with another gap and another ranking of the magnetic orders.", "The moments on uranium are the spins alone, without the orbital moment, which opposes the spin and is usually as large or larger. The real moments on uranium, and their order, may be quite different, or they may vanish.", "Uranium has no stable isotope, so this crystal is radioactive.", "r²SCAN puts the filled 5f levels of uranium too high and the empty ones too low, which can close a gap, and then makes its magnetic order unreliable.", "r²SCAN+rVV10 can give a metal moments that are too large, or that the real one lacks, and can choose the wrong order."], "caution": "Some of these results are doubtful; see the notes after them.", "structure": {"cell": {"a": 8.869, "b": 4.243, "c": 9.313, "beta": 105.07}, "sites": [["K", "2e", 0.2022, 0.25, 0.2502], ["Li", "2e", 0.0806, 0.25, 0.5914], ["U", "2e", 0.6799, 0.25, 0.1579], ["Se", "2e", 0.1188, 0.25, 0.8709], ["Se", "2e", 0.5424, 0.25, 0.8421], ["Se", "2e", 0.7892, 0.25, 0.4629]], "relaxed_in": "r²SCAN+rVV10", "before_relaxation": {"source": "a calculated one from the Alexandria database", "space_group": "P2_1/m", "cell": {"a": 9.129, "b": 4.232, "c": 9.471, "beta": 106.62}, "sites": [["K", "2e", 0.2054, 0.25, 0.2524], ["Li", "2e", 0.0799, 0.25, 0.5938], ["U", "2e", 0.6775, 0.25, 0.1553], ["Se", "2e", 0.1249, 0.25, 0.8718], ["Se", "2e", 0.5358, 0.25, 0.8412], ["Se", "2e", 0.791, 0.25, 0.4591]]}}, "values": {"formation_energy_eV_per_atom": -1.534, "energy_above_hull_meV_per_atom": 22, "cohesive_energy_eV_per_atom": 4.31, "band_gap_eV": 0.0, "states_at_fermi_level_per_eV_per_atom": 0.43, "unenhanced_sommerfeld_coefficient_mJ_per_K2_per_mol_of_atoms": 1.0, "density_g_per_cm3": 5.11, "volume_Å3_per_atom": 28.2, "magnetic_order": "ferromagnetic", "kind_of_order_is_decided_in_this_method": false, "net_moment_μB_per_formula_unit": 2.0, "formation_energy_with_spin_orbit_eV_per_atom": -1.538, "band_gap_with_spin_orbit_eV": 0.0, "states_at_fermi_level_with_spin_orbit_per_eV_per_atom": 0.46, "dimensions_of_bonding": 3, "is_polar": false, "nearest_neighbours_Å": {"Li–Se": 2.53, "U–Se": 2.75, "K–Se": 3.37}, "neighbours": {"K": "7 Se at 3.37 to 3.49 Å", "Li": "4 Se (2 at 2.53, 1 at 2.54 and 1 at 2.55 Å) [LiSe₄ tetrahedron, angles 105 to 114°]", "U": "6 Se at 2.75 to 2.90 Å [USe₆ octahedron, angles 84 to 97°]", "Se1": "1 Li at 2.54 Å, 2 U at 2.83 Å and 3 K (1 at 3.42 and 2 at 3.49 Å)", "Se2": "3 U (1 at 2.88 and 2 at 2.90 Å) and 2 K at 3.37 Å", "Se3": "3 Li (2 at 2.53 and 1 at 2.55 Å), 1 U at 2.75 Å and 2 K at 3.40 Å"}, "shortest_distances_of_other_pairs_Å": {"Li–Li": 2.86, "Li–U": 3.45, "K–Li": 3.61}, "lowest_mixture_of_other_formulas": [{"formula": "K2USe3", "space_group": "C2/m", "share_of_atoms": 0.5, "formation_energy_eV_per_atom": -1.606, "structure_is_by_analogy": true}, {"formula": "Li2USe3", "space_group": "C2/m", "share_of_atoms": 0.5, "formation_energy_eV_per_atom": -1.497, "structure_is_by_analogy": true}], "energy_above_that_mixture_meV_per_atom": 18}, "notes_on_the_results": {"notes": ["Through its 4 Se, Li shares edges with 2 Li and 2 U, and corners with 2 Li (Li–Se–Li 114°) and 1 U. Through its 6 Se, U shares edges with 2 Li and 4 U, and a corner with 1 Li. That count leaves out K.", "The crystal lies 22 meV per atom above another structure of this formula, one from OQMD in space group Cmcm. That structure has a formation energy of −1.556 eV per atom and 26.8 Å³ per atom, and is listed with 12 atoms in its primitive cell. On its own mesh of k-points, that structure's gap is 0.8 eV in r²SCAN+rVV10 (a full calculation may find another magnetic order, and a gap that differs by about 1 eV).", "The magnetic order is undecided, since the lowest states are too close to rank with confidence."]}, "run_times": {"relaxation_and_ground_state": ["The learned potential PET-OMat, first guess at the structure, which DFT may not use (12 atoms): 6 s on 4 vCPUs (AMD EPYC).", "r²SCAN+rVV10 single point (12 atoms, 24 k-points, spin-polarised): 31 s on 4 vCPUs (Intel Xeon).", "r²SCAN+rVV10 single point, 17 runs: from 10 s (12 atoms, 120 k-points, spin-polarised, light settings) to 3.9 min (24 atoms, 144 k-points, spin-polarised) on 16 vCPUs, summing to 14 min.", "r²SCAN+rVV10 relaxation (12 atoms, 112 k-points, spin-polarised, 8 steps): 3.8 min on 16 vCPUs (Intel Xeon).", "r²SCAN+rVV10 relaxation (24 atoms, 30 k-points, spin-polarised, 5 steps): 30 min on 32 vCPUs (Intel Xeon).", "r²SCAN+rVV10 relaxation, with its SCF unconverged (24 atoms, 30 k-points, spin-polarised): 4.9 min on 16 vCPUs (Intel Xeon).", "r²SCAN+rVV10 single point with band energies, 3 runs (12 atoms, 288 k-points, spin-polarised): from 36 s (bands at 210 k-points) to 72 s (bands at 54 k-points) on 16 vCPUs, summing to 2.7 min.", "r²SCAN+rVV10 single point with density of states (12 atoms, 70 k-points, 560-point k-mesh for the density of states, spin-polarised): 31 s on 16 vCPUs (Intel Xeon).", "r²SCAN+rVV10+SOC single point with density of states (12 atoms, 70 k-points, 560-point k-mesh for the density of states): 2.9 min on 16 vCPUs (Intel Xeon).", "Together these used 24 vCPU-hours."]}}